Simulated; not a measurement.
{"film": "organosilicate glass (SiCOH) with CH₂ as a quarter of its bridges", "gas": "Xe", "method": "Plane-wave PAW DFT in VASP 6.6.1, at Γ, in fixed periodic cells with one neutral molecule or atom of the gas. The learned potential PET-MAD-S 1.6, with D3, proposed the sites and paths, and chose the optimiser's steps. Any structure here was then relaxed on r²SCAN+rVV10's own forces, with a cutoff of 400 eV and VASP's standard PAW datasets for most non-metals. Those settings also gave the vibrations, and leave multiple bonds such as N₂'s about 1% too long. Energies are single points at those structures, with more accurate datasets and a cutoff of 600 eV, in r²SCAN+rVV10, rev-vdW-DF2, PBE0-D3(BJ) and r²SCAN. The last lacks long-range dispersion, and any of them may prefer another site or path than the first's. Spin is assumed to be absent. Energies have no zero-point or thermal term, unless they say so.", "cells": "The film is modelled by 5 periodic cells, with no surface, which were chosen from 12 for a low energy and a wide gap. Each was built from chosen groups, with no dangling bond, by Wooten, Winer and Weaire's bond switching on our own rough springs, at a chosen 1.75 g/cm³, so its chemistry is assumed, and a deposited film has more defects. The learned potential PET-MAD-S 1.6 then relaxed each, with or without a brief anneal, and kept whichever of 50 or more local disturbances lowered it, and r²SCAN+rVV10 relaxed it to zero stress. This case tried 5 of them, with their atoms relaxed again in VASP.", "check_against_measurements": "This case has no verdict of its own. r²SCAN+rVV10's medians, with zero-point energy, were compared with measurements by marks that were set beforehand. For He, Ne, H₂, O₂, Ar and N₂ in plain, melt-quenched amorphous SiO₂ they're 0.07 eV from silica glass's heats of solution on average, and five bind too strongly. That passes the mark of 0.1 eV, but is 64% of their mean size, so it shows little more than that they're small. SiO₂ of ordinary density that was built by bond switching does the same.", "known_errors": "These are in r²SCAN+rVV10, with percentages of the values' mean size. A case's cells scatter by 0.12 eV (33%) on average, as a standard deviation, so a median of five is itself rough. In cells of 22 films, nearly all of light elements, eight k-points, relaxing at the final settings, or single points in a second code (our DFT code) each moved the value by at most 0.006 eV (under 2%) on average, as did eight copies of the cell with one molecule, in the learned potential. A harder search from another seed found a site more than 0.05 eV lower in 1 of 30 cells, by 0.38 eV (57% of that one).", "film_alone": {"atoms_in_a_cell": {"Si": 32, "C": 16, "O": 48, "H": 32}, "density_g_per_cm3": 1.84, "median_gap_at_Γ_eV": {"r²SCAN+rVV10": 5.43, "rev-vdW-DF2": 4.61, "PBE0-D3(BJ)": 7.08, "r²SCAN": 5.59}}, "definitions": "A cell's energy of solution is that of moving one molecule or atom from the vacuum to the lowest site found in that cell, and is negative where it binds. The gas has to stay whole, with no new covalent bond, though it may bind to a metal's ion, and H₂O, NH₃, HF and H₂ to any cation. The potential relaxed it from dozens of starts in each cell, and r²SCAN+rVV10 from the lowest few of those. A real film also has rare sites that cells so small lack, which could hold the first of a gas more tightly. The gas's vibrations are harmonic, with the film held. One whose force constant is negative or under 0.05 eV/Å² is listed as soft, and is raised to that wherever it's used. The film's strain energy is that of its atoms as they stand, with the gas taken away, minus the relaxed film's. Two of the film's atoms count as bonded up to 0.33 Å beyond their covalent radii's sum, but not a metal to a metal, Si or Ge, nor two cations that only share an edge. A bond is listed as broken or made only if their distance also changes by more than 0.5 Å.", "cells_with_a_value": 5, "median_energy_of_solution_eV": {"r²SCAN+rVV10": -0.37, "rev-vdW-DF2": -0.38, "PBE0-D3(BJ)": -0.42, "r²SCAN": -0.1}, "methods_with_dispersion_agree": {"on_the_sign": true, "spread_eV": 0.05, "as_a_percent_of_r²SCAN+rVV10's": 14}, "r²SCAN+rVV10's_median_with_the_gas's_zero-point_energy_eV": -0.36, "by_cell": {"cell 1": {"energy_above_the_free_gas_eV": {"r²SCAN+rVV10": -0.37, "rev-vdW-DF2": -0.38, "PBE0-D3(BJ)": -0.42, "r²SCAN": -0.1}, "r²SCAN+rVV10": {"zero-point_energy_above_the_free_gas's_eV": 0.0, "gas's_wavenumbers_per_cm": [10, 20, 40], "nearest_contacts_Å": "Xe···H 3.46, Xe···O 3.68, Xe···O 3.72, Xe···O 3.76, Xe···O 3.84, Xe···O 3.88", "gas's_Bader_charge": 0.02, "from_its_centre_to_the_untouched_film's_nearest_atom_Å": 3.44, "film's_largest_move_Å": "O 0.03", "film's_strain_energy_eV": 0.0, "film's_bonds_changed": "none", "film's_atoms_within_4_Å_of_that_centre": "H -0.33 -2.15 2.69; O 3.22 -0.73 -1.63; O -2.47 2.59 1.03; O 1.30 -1.59 -3.16; O -0.58 -3.15 -2.11; O 3.78 -0.29 0.83; O 2.33 -1.15 2.94; H -2.03 -1.05 -3.22"}}, "cell 2": {"energy_above_the_free_gas_eV": {"r²SCAN+rVV10": -0.2, "rev-vdW-DF2": -0.15, "PBE0-D3(BJ)": -0.26, "r²SCAN": 0.15}, "r²SCAN+rVV10": {"zero-point_energy_above_the_free_gas's_eV": 0.01, "gas's_wavenumbers_per_cm": [30, 60, 70], "nearest_contacts_Å": "Xe···H 2.89, Xe···H 2.99, Xe···H 3.08, Xe···H 3.16, Xe···O 3.25, Xe···O 3.36", "gas's_Bader_charge": 0.04, "from_its_centre_to_the_untouched_film's_nearest_atom_Å": 2.72, "film's_largest_move_Å": "H 0.29", "film's_strain_energy_eV": 0.03, "film's_bonds_changed": "none", "film's_atoms_within_4_Å_of_that_centre": "H 1.19 1.71 2.00; H 0.60 -2.92 -0.22; H -1.86 -2.32 0.81; H -1.47 -1.54 2.34; O 1.86 1.85 -1.92; O -2.42 2.32 -0.25; H 1.75 -0.61 -2.91; O -3.20 0.06 -1.42; C -1.70 -2.51 1.89; O 3.08 -1.80 0.10; H -3.23 0.04 1.58; O 3.59 0.79 -0.08; C 0.96 -3.62 0.55; H -0.62 3.54 -1.48; C 1.93 2.25 2.62; Si 3.21 2.10 -1.01; Si -3.33 1.67 -1.44"}}, "cell 3": {"energy_above_the_free_gas_eV": {"r²SCAN+rVV10": -0.39, "rev-vdW-DF2": -0.4, "PBE0-D3(BJ)": -0.45, "r²SCAN": -0.12}, "r²SCAN+rVV10": {"zero-point_energy_above_the_free_gas's_eV": 0.0, "gas's_wavenumbers_per_cm": [10, 20, 30], "nearest_contacts_Å": "Xe···H 3.42, Xe···H 3.50, Xe···H 3.52, Xe···H 3.54, Xe···H 3.54, Xe···H 3.59", "gas's_Bader_charge": 0.02, "from_its_centre_to_the_untouched_film's_nearest_atom_Å": 3.41, "film's_largest_move_Å": "O 0.03", "film's_strain_energy_eV": 0.0, "film's_bonds_changed": "none", "film's_atoms_within_4_Å_of_that_centre": "H 1.40 -0.02 -3.13; H -3.12 1.59 0.12; H -1.77 -1.75 2.49; H -2.26 1.41 2.33; H 2.70 0.72 -2.17; H -0.68 -0.78 3.44; H 1.59 3.24 -0.24; H -0.82 -2.36 -2.62; H -3.39 -1.24 -0.61; H 2.87 0.21 2.55; H -1.32 3.66 0.26; H -1.54 -3.56 0.46; O 3.73 -1.19 0.14; O 3.66 1.48 -0.15; C 2.47 0.21 -3.12"}}, "cell 4": {"energy_above_the_free_gas_eV": {"r²SCAN+rVV10": -0.33, "rev-vdW-DF2": -0.35, "PBE0-D3(BJ)": -0.4, "r²SCAN": -0.06}, "r²SCAN+rVV10": {"zero-point_energy_above_the_free_gas's_eV": 0.01, "gas's_wavenumbers_per_cm": [20, 30, 40], "nearest_contacts_Å": "Xe···H 3.07, Xe···H 3.11, Xe···H 3.33, Xe···O 3.46, Xe···H 3.47, Xe···H 3.58", "gas's_Bader_charge": 0.02, "from_its_centre_to_the_untouched_film's_nearest_atom_Å": 2.97, "film's_largest_move_Å": "H 0.15", "film's_strain_energy_eV": 0.01, "film's_bonds_changed": "none", "film's_atoms_within_4_Å_of_that_centre": "H -3.03 0.26 -0.44; H 1.22 0.06 2.87; H 1.61 2.80 -0.84; O 2.10 -1.64 -2.20; H -1.84 2.37 1.74; H 3.29 0.82 -1.18; H -3.30 -1.05 1.79; O 0.90 -3.69 -1.05"}}, "cell 5": {"energy_above_the_free_gas_eV": {"r²SCAN+rVV10": -0.4, "rev-vdW-DF2": -0.4, "PBE0-D3(BJ)": -0.45, "r²SCAN": -0.12}, "r²SCAN+rVV10": {"zero-point_energy_above_the_free_gas's_eV": 0.0, "gas's_wavenumbers_per_cm": [10, 20, 30], "nearest_contacts_Å": "Xe···H 3.44, Xe···H 3.55, Xe···O 3.82, Xe···O 3.86, Xe···H 3.87, Xe···O 3.88", "gas's_Bader_charge": 0.02, "from_its_centre_to_the_untouched_film's_nearest_atom_Å": 3.44, "film's_largest_move_Å": "H 0.05", "film's_strain_energy_eV": 0.0, "film's_bonds_changed": "none", "film's_atoms_within_4_Å_of_that_centre": "H -1.17 2.51 -2.04; H 0.79 1.32 3.19; O 1.99 -2.50 -2.10; O 0.78 -3.78 -0.02; H 2.63 -1.78 2.20; O 2.62 -0.07 -2.86; O 2.98 2.23 1.33"}}}, "run_times": ["r²SCAN+rVV10 relaxation and vibrations of the free gas, in VASP (1 atoms): 48 s on 16 vCPUs (AMD EPYC).", "single points in r²SCAN+rVV10, then rev-vdW-DF2, then r²SCAN, then PBE0-D3(BJ), in VASP, 16 runs (1 to 129 atoms): 169 to 2,557 s each on 16 vCPUs (AMD EPYC, Intel Xeon).", "r²SCAN+rVV10 relaxation of the film alone, in VASP, 10 runs (128 atoms): 177 to 780 s each on 16 vCPUs (AMD EPYC, Intel Xeon).", "the search for sites and paths with the learned potential PET-MAD-S 1.6, 5 runs (129 atoms): 1,645 to 2,532 s each on 16 vCPUs (AMD EPYC, Intel Xeon).", "r²SCAN+rVV10 relaxation of the gas at a site, in VASP, 13 runs (129 atoms): 163 to 1,011 s each on 16 vCPUs (AMD EPYC, Intel Xeon).", "r²SCAN+rVV10 search for the saddle at a top, in VASP, 9 runs (129 atoms): 358 to 994 s each on 16 vCPUs (AMD EPYC, Intel Xeon).", "r²SCAN+rVV10 relaxations from both sides of the highest top, in VASP, 5 runs (129 atoms): 1,737 to 2,840 s each on 16 vCPUs (AMD EPYC, Intel Xeon).", "single points in r²SCAN+rVV10, in VASP, 10 runs (128 atoms): 254 to 362 s each on 16 vCPUs (AMD EPYC).", "r²SCAN+rVV10 vibrations of the gas in the held film, in VASP, 10 runs (129 atoms): 359 to 688 s each on 16 vCPUs (AMD EPYC, Intel Xeon)."]}